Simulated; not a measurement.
{"title": "Diffusion of Ru through ordered Ti₂CN, by Ti vacancies", "series": ["Guests in ordered Ti₂CN, on the Ti site", "Ru in conducting nitrides, on a metal's site"], "method": "Plane-wave PAW DFT in our DFT code, in a neutral periodic cell of the ideal crystal, of fixed size, at 0 K, with no zero-point energy or spin–orbit coupling. The learned potential PET-OMat-S 1.0 proposed starting structures, and gives none of the values. r²SCAN relaxed them with quicker settings: a 2×2×2 k-mesh, a smearing of 0.2 eV, coarser grids, larger cores for a host's late metals, and plane waves that fade out around 390 eV. r²SCAN's energies are single points at those structures, on a 6×6×6 mesh (interpolated from a coarser one) with that cutoff at 510 eV and a search for lower electronic and magnetic states, and are extrapolated from a smearing of 0.1 eV to none. PBEsol, RPBE and optB86b-vdW gave single points on the coarse mesh, with spin only where r²SCAN has moments and with those structures stretched to each one's own lattice, and take r²SCAN's correction for the mesh. HSE06 did likewise at r²SCAN's lattice, for r²SCAN's lowest form and highest saddle alone, though a hybrid on so coarse a mesh is unreliable in a conductor.", "search": "The potential found 25 forms and tried 100 paths between them. r²SCAN then made 15 relaxations, screened the saddles that could matter by single points, and made 11 climbing-image elastic bands, from bent starts. No saddle's vibrations were calculated. The search allows one vacancy, within 5.4 Å of the guest, and at most one host atom on a wrong site, so it leaves out clusters of vacancies. This is diffusion through the perfect lattice, while in a real film grain boundaries are often much faster.", "definitions": "The migration barrier is the highest saddle of the lowest path found on which the guest can travel without end, over the defect's lowest form. The pair has to travel as a whole, so the vacancy must also get round the guest, or leave it and come back. A binding energy is positive where the two attract. The activation energies are the highest saddle over the lone guest on its site, with and without the cost of making the vacancy, and hold at low temperature while few guests are paired. But where a vacancy costs less than the binding energy, most guests on these sites are paired in equilibrium, so the one with equilibrium vacancies counts from the pair, and equals the migration barrier. Clusters aren't allowed for. A guest that prefers another sort of site has to pay that difference too. A removed host atom joins its own pure element (hexagonal close-packed Ti; diamond; N₂ gas), so energies for different sites aren't for one equilibrium. A relaxation volume is by how much the defect would swell the crystal at a fixed shape (which the bulk modulus also assumes), and directions are on the conventional cell's three axes.", "known_errors": "Against measurements, the main method's activation energies with equilibrium vacancies, taken at a pure element's chemical potential or midway between the two and not at these records' narrower limits, were 51% off on average (2.25 eV, and at worst 101% too high, for Mo in MoSi₂) for 10 cases in TiC, ZrC, NbC, NiAl, MoSi₂, TiSi₂, CoSi₂ and TiN, and 9 were too high. That misses our mark for the values. The other functionals erred alike. The cell's size and the search's limits explain a part. The rest, which wasn't tested, is probably that real samples are off stoichiometry, and diffuse by clusters of defects or along boundaries. So diffusion in a real film may be many decades faster. The barrier wasn't checked apart from the other terms. In tests, a final mesh 1.6 times as dense moved 9 barriers by 0.01 eV on average (0.4% of their size, and 0.03 eV at most), and 21 vacancies' formation energies by 0.03 eV on average (1.4% of their size, and 0.13 eV at most). Cells of twice the size moved 14 barriers by 0.09 eV on average (3.0% of their size, and 0.39 eV at most), and 12 vacancies' formation energies by 0.07 eV on average (2.3% of their size, and 0.29 eV at most). VASP in our DFT code's place moved 7 barriers by 0.01 eV on average (0.3% of their size, and 0.02 eV at most), and 4 vacancies' formation energies by 0.01 eV on average (0.3% of their size, and 0.02 eV at most). The search can miss a lower path or form. Of 53 routes that a test searched again, twice as hard and with other potentials, 4 ended with a saddle or a resting form over 0.1 eV lower, and 2 with one that much higher, by up to 23% of the barrier. Binding energies are less sure in proportion. The denser mesh moved 7 of them by 0.03 eV on average (9% of their size, and 0.06 eV at most), and the larger cells moved 10 by 0.04 eV (10%, and 0.14 eV at most).", "host": {"name": "ordered Ti₂CN", "structure": "rock salt with C and N in the γ-LiFeO₂ order, as a model of the random alloy", "space_group": "I4_1/amd (141)", "r²SCAN lattice constants, Å": [4.272, 4.272, 8.582], "r²SCAN bulk modulus, GPa": 280, "supercell": "128 sites, at least 12.08 Å from their images", "formation energy, eV per atom": {"r²SCAN": -1.54, "PBEsol": -1.47, "RPBE": -1.24, "optB86b-vdW": -1.49}, "r²SCAN mean Bader charges, e": {"Ti": 1.83, "C": -1.9, "N": -1.76}}, "values": {"migration barrier, eV": {"r²SCAN": 4.11, "PBEsol": 4.26, "RPBE": 3.82, "optB86b-vdW": 4.16, "HSE06": 4.1}, "vacancy's formation energy, eV": {"against pure Ti": {"r²SCAN": 5.65, "PBEsol": 6.03, "RPBE": 5.2, "optB86b-vdW": 5.8}}, "activation energy with equilibrium vacancies, eV": {"against pure Ti": {"r²SCAN": 9.48, "PBEsol": 9.99, "RPBE": 8.74, "optB86b-vdW": 9.66}}, "binding energy of the lowest pair, eV": {"r²SCAN": 0.28, "PBEsol": 0.3, "RPBE": 0.29, "optB86b-vdW": 0.29}, "activation energy at a fixed concentration of vacancies, eV": {"r²SCAN": 3.83, "PBEsol": 3.96, "RPBE": 3.53, "optB86b-vdW": 3.87}, "r²SCAN binding energy of a pair 5.25 Å apart, partly with the quicker settings, eV": 0.02, "the path's highest hop that moves the guest": {"in which": "the guest moves 2.9 Å", "its top over the lowest pair, eV": {"r²SCAN": 4.09, "PBEsol": 4.33, "RPBE": 3.9, "optB86b-vdW": 4.18}}, "directions": "That barrier is for travel in all three dimensions.", "agreement": "r²SCAN, PBEsol, RPBE and optB86b-vdW put the migration barrier from 3.82 to 4.26 eV, a spread of 11% of r²SCAN's value."}, "rates": {"about": "Each is log₁₀ of a rate in s⁻¹, as ν exp(−E/kT) with that functional's energy. ν is 6.8 THz, the frequency in a sine-shaped well of the limiting hop's r²SCAN height, length and mass. That leaves out the entropy and the number of equivalent hops, which can add two or more decades, and an error of 0.1 eV is 0.75 decades at 400 °C.", "one pair's passages over the highest saddle": {"100 °C": {"r²SCAN": -42.6, "PBEsol": -44.7, "RPBE": -38.8, "optB86b-vdW": -43.3}, "400 °C": {"r²SCAN": -17.9, "PBEsol": -19.1, "RPBE": -15.8, "optB86b-vdW": -18.3}, "800 °C": {"r²SCAN": -6.4, "PBEsol": -7.2, "RPBE": -5.1, "optB86b-vdW": -6.7}}}, "the lowest form, in r²SCAN": {"form": "The guest is on a site of Ti, 0.13 Å from its centre. Empty site: Ti (4.3 Å from the guest).", "guest's nearest atoms' distances, Å": {"C": [2.07, 2.16, 2.16], "N": [2.13, 2.15, 2.29]}, "guest's Bader charge, e": 0.85, "guest's Bader volume, Å³": 12.1, "guest's moment, μB": 0.0, "relaxation volume, Å³": -1.9, "atoms around the guest (x y z from it, Å)": "C 0.07 0.00 2.07; N 2.13 0.00 -0.12; N -2.15 0.00 -0.13; C 0.07 -2.16 -0.13; C 0.07 2.16 -0.13; N 0.06 0.00 -2.29; Ti -2.06 0.00 2.01; Ti 0.08 -2.14 1.98; Ti 0.08 2.14 1.98; Ti -2.05 -2.10 -0.15; Ti -2.05 2.10 -0.15; Ti 2.26 0.00 1.98; Ti 2.24 -2.06 -0.14; Ti 2.24 2.06 -0.14; Ti 0.08 -2.10 -2.25; Ti 0.08 2.10 -2.25; Ti -2.05 0.00 -2.30; Ti 2.27 0.00 -2.26"}, "the highest saddle, in r²SCAN": {"on a hop in which": "an atom of Ti moves 2.89 Å", "that atom's nearest atoms' distances, Å": {"N": [1.86, 2.2], "C": [1.91, 2.11]}, "guest's nearest atoms' distances, Å": {"C": [2.03, 2.08, 2.23], "N": [2.08, 2.3, 2.32], "Ti": [2.48]}, "guest's Bader charge, e": 0.77, "guest's Bader volume, Å³": 12.0, "guest's moment, μB": 0.0, "relaxation volume, Å³": 4.7, "atoms around the guest (x y z from it, Å)": "C -0.12 -0.13 2.02; N 2.06 -0.14 -0.20; C -0.12 2.07 -0.20; C -0.19 -2.21 -0.30; N -0.16 -0.24 -2.28; N -2.32 0.10 0.03; Ti -1.82 -1.20 -1.20; Ti -0.13 2.00 1.92; Ti 2.01 -0.16 1.96; Ti 2.00 2.00 -0.24; Ti -0.21 -2.26 1.87; Ti -0.20 1.93 -2.33; Ti 1.99 -2.28 -0.25; Ti -2.29 -0.16 2.00; Ti -2.28 2.05 -0.24; Ti 1.98 -0.17 -2.38; N 2.01 1.99 1.93; Ti -0.03 -2.42 -2.49"}, "path": {"about": "Energies here are r²SCAN's with the quicker settings, over form A, which is the lowest with the final ones. These hops can be repeated without end, and each round advances the guest by 2.15 Å along [0 0 1] on average.", "forms": {"A": {"energy, eV": 0.0, "form": "The guest is on a site of Ti, 0.13 Å from its centre. Empty site: Ti (4.3 Å from the guest)."}, "B": {"energy, eV": 0.2, "form": "The guest is on a site of Ti, 0.11 Å from its centre. Empty site: Ti (3.1 Å from the guest)."}, "C": {"energy, eV": 0.16, "form": "The guest is on a site of Ti, 0.1 Å from its centre. Empty site: Ti (3.0 Å from the guest)."}}, "hops": [{"from": "A", "to": "B", "in which": "an atom of Ti moves 2.92 Å", "top, eV": 3.91}, {"from": "B", "to": "C", "in which": "an atom of Ti moves 2.89 Å", "top, eV": 4.05}, {"from": "C", "to": "C", "in which": "the guest moves 2.9 Å", "top, eV": 4.07}, {"from": "C", "to": "B", "in which": "an atom of Ti moves 2.89 Å", "top, eV": 4.05}, {"from": "B", "to": "B", "in which": "the guest moves 3.05 Å", "top, eV": 3.54}, {"from": "B", "to": "A", "in which": "an atom of Ti moves 2.92 Å", "top, eV": 3.91}]}, "run_times": ["r²SCAN relaxation of the perfect supercell, in our DFT code (128 atoms): 63 s on 16 vCPUs (AMD EPYC).", "r²SCAN single points at the full cutoff, on the fine mesh with a search for lower electronic states, and on the coarse mesh, in our DFT code, 10 runs (127 to 128 atoms): 713 to 2,554 s each on 16 vCPUs (AMD EPYC).", "single points in PBEsol, RPBE, optB86b-vdW, in our DFT code, 4 runs (127 to 128 atoms): 143 to 4,296 s each on 8 vCPUs (AMD EPYC).", "relaxations of a reference crystal or molecule in each functional, in our DFT code, 10 runs (2 to 8 atoms): 5 to 119 s each on 8 vCPUs (AMD EPYC).", "a search for forms and paths with the learned potential PET-OMat-S 1.0, which only proposes structures (127 atoms): 1,080 s on 8 vCPUs (AMD EPYC).", "a stretch of the search for the lowest path, which is many r²SCAN relaxations and elastic bands, in our DFT code, 5 runs (127 atoms): 1,334 to 3,835 s each on 16 vCPUs (AMD EPYC).", "single points in HSE06, in our DFT code (127 atoms): 48 s on one H200.", "a search for single sites' forms with the learned potential PET-OMat-S 1.0, which only proposes structures, 2 runs (127 to 128 atoms): 45 to 212 s each on 4 vCPUs (Intel Xeon).", "r²SCAN relaxations of one site, in our DFT code, 2 runs (127 to 128 atoms): 251 to 420 s each on 8 vCPUs (AMD EPYC)."]}